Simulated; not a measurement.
{"material": "amorphous SiO₂/largely crystalline HfO₂ with an oxide layer of 75% B and 25% Ti", "family": "dipole layers between amorphous silica and largely crystalline hafnia", "design": {"dopant": "B", "codopant": "Ti", "share": 25}, "added_cations_1e14_per_cm2": {"B": 5.44, "Ti": 1.81}, "method": "Learned potentials made this structure. NEP89 quenched the two films, and PET-MAD relaxed them, and then, with every mass set to 25 u, melted the middle of the stack at 5000 K, held it at 3200 K for 4.5 ps, cooled it to 1400 K in 9 ps and then to 100 K, and relaxed it. r²SCAN in our DFT code at 500 eV (PAW, Γ point, dipole correction) then relaxed it for up to 12 steps, towards 0.12 eV/Å. Atoms tagged 0 stayed where the potentials put them, and those tagged 2 moved as one body. The undoped stacks' and crystalline oxides' values were calculated beforehand in our DFT code, with the same PAW files. A threshold shift is the vacuum step of a blank, which is the same stack with a layer of HfO₂, less this stack's.", "check_against_measurements": {"summary": "This method missed its check against measured shifts twice. At first, against the stack with no layer, only three of La, Al, Y, Mg and Sc had the right sign, where four were asked. The blank was brought in after that, and Ti, Ta, Sr and three lanthanides were tried, the last with Y standing in for them in the melt. Differences between layers were then 0.32 V off (root mean square), where 0.25 was allowed and predicting no change gives 0.44. Against the blank, ten of the 11 shifts were too negative, and two of the three measured as positive weren't reproduced. The most negative shift was about twice the largest reported for it, and for the four new elements with negative measured shifts, differences were no better than predicting none. So the check supports a large change's direction, and not its size. Most measured doses are unknown, and two values are inferred from abstracts. The other elements, and the gap, thickness and energy, are unchecked.", "properties": {"threshold shift": {"bar": "missed, with differences between layers 0.32 V off, where 0.25 was allowed and predicting no change gives 0.44, and two of three measured positive shifts not reproduced", "least_change_taken_as_resolved": "0.75 V"}}}, "limits": "There is no silicon channel, gate metal or fixed charge, and the layer was put at the interface by hand. The potentials have no explicit long-range electrostatics. PET-MAD's energies favour large dipoles more than r²SCAN's do, so it probably exaggerates differences between layers. The slab's free faces can set its gap. The melt's height is fixed by an assumed volume for each oxide, which the added thickness mostly repeats.", "zero_of_the_shifts": "The blank only adds HfO₂ to HfO₂, which should shift nothing, yet its vacuum step lies 0.26 ± 0.05 V from that of the stack with no layer, for an unknown cause. So the zero of these shifts is unsure by about that much, and those from the blank were mostly more negative than the measured ones. This layer's mean shift is negative from the blank and positive from the stack with no layer, so the calculation doesn't show which way it moves a threshold.", "cells": 128, "threshold_shift_V": {"mean": -0.088, "standard_error": 0.072}, "added_thickness_angstrom": {"mean": 2.244, "standard_error": 0.027}, "slab_gap_r2SCAN_plus_HSE06_opening_eV": {"mean": 4.435, "standard_error": 0.076}, "energy_per_cation_from_crystalline_oxide_eV": {"mean": 0.106, "standard_error": 0.033}, "single_cells_shifts_V": [-0.17, -0.6, 0.29, 0.91, -0.11, 1.08, 0.6, -1.34, -1.07, 0.29, 0.65, 0.52, 0.03, -1.25, 0.29, -0.06, -0.63, -1.36, 0.72, -0.4, -0.73, 0.09, 0.12, 2.3, -1.27, 0.42, -0.25, -0.41, -0.59, 0.18, 0.91, -0.45, 0.31, 0.99, 1.09, -0.81, -0.32, -0.76, 0.68, 0.18, 0.31, -0.14, -0.85, 0.22, 0.32, 0.36, 0.03, 1.68, -0.25, -0.44, 1.45, 0.13, 0.5, 0.14, 0.38, -0.05, -0.92, -0.02, 0.8, -0.92, 0.14, -0.99, 0.3, -0.62, -0.87, -0.48, -0.61, -1.32, -1.62, -0.12, 0.26, 0.67, 1.33, -1.18, 0.14, -1.51, -0.61, -0.62, -1.19, -0.32, 0.27, 2.45, 0.49, -1.14, 1.11, -0.36, -1.02, 0.86, -0.39, -0.18, 0.57, -0.22, -0.13, -0.07, -0.89, 0.17, -0.21, 0.02, -0.36, -1.68, -0.13, -0.31, 0.58, 2.18, 0.26, -0.09, -0.02, -1.38, -2.39, -0.46, -0.38, 0.89, -0.38, -0.1, 0.24, 1.07, -0.47, 0.29, 0.52, -1.64, 0.13, -0.48, -0.17, 0.35, -1.0, -0.69, -0.16, -0.35], "report": "Means over 128 cells, each ± its standard error. Learned potentials melted, quenched and relaxed them, and r²SCAN relaxed their middles further.\nThreshold shift from the blank: −0.09 ± 0.07 V. Single cells scatter by 0.81 V, with quartiles of −0.60, −0.11 and +0.31 V.\nThat is a dipole of −0.03 ± 0.03 D for each added cation, counted positive where the hafnia's side is positive.\nFrom the stack with no layer, the shift would be +0.18 ± 0.08 V. The check against measurements didn't settle which zero is better. The two zeros give opposite signs here.\nFormal ionic charges on the same atoms, with no electronic screening, would give +0.13 ± 0.30 V from the blank.\nIn 4 of the cells, HSE06 at fixed atoms moves the shift by −0.00 ± 0.01 V. That isn't included.\nNo measured shift was compared for B.\nMeasured with Ti alone, in other stacks: about +0.25 V for 1 nm of its oxide (Maeng et al., Applied Physics Letters 96, 082905, 2010).\nB: effective coordination number 3.0, with B–O bonds of 1.37 Å. Of its oxygens, 28% also bind Si and 55% Hf. Its depths have a standard deviation of 1.9 Å.\nTi: effective coordination number 4.2, with Ti–O bonds of 1.86 Å. Of its oxygens, 23% also bind Si and 59% Hf. Its depths have a standard deviation of 1.6 Å.\nAgainst the stack with no layer, Si–O–Si bridges change by −0.5 ± 0.2 a cell, and oxygens on just one Si by +1.0 ± 0.4. Against the blank, whose HfO₂ itself opens about two bridges, they change by +1.6 ± 0.2 and −3.1 ± 0.4.\nThickness added to the stack with no layer: +2.24 ± 0.03 Å. The melt was held 2.14 Å taller, by an assumed 29.4 Å³ for each added cation with its oxygen, so this thickness mostly repeats an input.\nGap of the whole slab: 4.43 ± 0.08 eV, against 5.09 in the blank. It is r²SCAN's mean of 3.23 eV, plus the 1.21 eV that HSE06 adds in 4 of the cells.\nIn r²SCAN the highest filled state lies 95% on O, with 36% in the two unmelted outer layers. In r²SCAN the lowest empty state lies 72% on Ti, 21% on O, with 3% in the two unmelted outer layers. A state's shares are as our DFT code divides it among the atoms, and another division would give other shares.\nEnergy to take in a cation from B₂O₃ (space group 152, relaxed in r²SCAN in VASP) and TiO₂ (space group 136, relaxed in r²SCAN in VASP): +0.11 ± 0.03 eV. It includes what the fast quench leaves in the glass.\nr²SCAN's root mean square force on the melted atoms was 0.17 eV/Å before it relaxed them. The largest force left in a cell has a median of 0.10 eV/Å, and is at most 1.89.", "run_times": ["melt and quench of 2 cells with the learned potential PET-MAD, 64 runs (165 atoms): 2,406 to 5,073 s each on 4 vCPUs (AMD EPYC, Intel Xeon).", "r²SCAN relaxation in our DFT code, 128 runs (165 atoms): 118 to 1,093 s each on 16 vCPUs (AMD EPYC, Intel Xeon).", "HSE06 single point in our DFT code, 4 runs (165 atoms): 463 to 652 s each on 16 vCPUs (AMD EPYC, Intel Xeon)."]}